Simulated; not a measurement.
{"formula": "CsC2N2I3", "space_group": "Pmmn", "property": "band gap", "method": {"name": "HSE06, without phonons or spin–orbit coupling, but for the values that name the coupling", "program": "dft"}, "notes": ["HSE06's band edges were sought on its k-mesh, at points where the ground state's bands lie at or near their edges, and where its own levels pointed to a narrower gap. So a place that symmetry doesn't fix is usually taken from those bands, and is only rough.", "The change that spin–orbit coupling makes to the gap is from HSE06 made self-consistent with it.", "Coordinates of k are in the reciprocal axes of the conventional cell."], "values": {"band_gap_eV": 4.33, "gap_type": "indirect", "valence_top_at": "Γ", "conduction_bottom_at": "near k = (0.21, 0, 0.49)", "least_direct_gap_eV": 4.53, "least_direct_gap_at": "Γ", "band_gap_with_spin_orbit_eV": 4.1, "least_direct_gap_with_spin_orbit_eV": 4.31}, "structure": {"origin_choice": 2, "cell": {"a": 6.672, "b": 16.207, "c": 4.484}, "sites": [["Cs", "2a", 0.25, 0.25, 0.1534], ["C", "4e", 0.25, 0.0389, 0.7205], ["N", "4e", 0.25, 0.1044, 0.6157], ["I", "2b", 0.25, 0.75, 0.2751], ["I", "4e", 0.25, 0.5745, 0.9209]], "relaxed_in": "r²SCAN+rVV10", "starting_structure": "a calculated one from the Materials Project"}, "ground_state": {"method": "r²SCAN+rVV10", "program": "dft", "energy_above_hull_meV_per_atom": 457, "band_gap_eV": 3.64, "band_gap_with_spin_orbit_eV": 3.43, "magnetic_order": "none"}, "notes_on_the_results": {"on_the_method": {"known_error": "In our tests on ten ionic halides to which it gave 4 to 6 eV, HSE06 was 1.1 to 2.6 eV narrower than the measured band gap."}}, "run_times": {"this_property": ["HSE06 single point with band energies, 2 runs (16 atoms): 12 s (8 k-points, bands at 1 k-point) and 19 s (18 k-points, bands at 9 k-points) on 16 vCPUs (AMD EPYC).", "HSE06+SOC single point with band energies (16 atoms, 8 k-points, bands at 1 k-point): 42 s on 32 vCPUs (AMD EPYC).", "Together these used 31 vCPU-minutes."]}}